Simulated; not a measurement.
{"formula": "Rb2LiCrBr6", "space_group": "P-3m1", "property": "effective masses", "method": {"name": "r²SCAN+U+rVV10 without spin–orbit coupling or phonons, as the bare bands' conductivity masses, averaged over each edge's carriers at 300 K", "program": "The DFT code and BoltzTraP2 26.3.1", "known_error": "We have no test on magnets, whose masses depend strongly on the functional and the U."}, "notes": ["A carrier's mass is the harmonic mean over directions.", "The distance to the next band is the least at one k-point, among the states within 0.1 eV of the edge.", "The masses are averaged over magnetic domains.", "The moments are held in their order, which a real crystal may have lost at 300 K. Another order, even of nearly the same energy, can halve or double a heavy mass.", "Values are capped at 50 mₑ. A heavier mass is only rough, and the interpolation's noise can make it far too light.", "These masses can depend strongly on the U, and with the same U two codes differed by a quarter in one of our tests. Real carriers in such a crystal may hop as small polarons, which are left out.", "The remaining notes are on the crystal's structure and ground state.", "In our tests on five chlorides and bromides, the gap in r²SCAN with a U was up to 1.5 eV too narrow.", "r²SCAN+U+rVV10 can choose the wrong magnetic order, or give one to a crystal that really has none."], "values": {"electron_mass_mₑ": 2.8, "electron_masses_by_direction_mₑ": {"in the ab plane": 1.9, "along c": "over 50"}, "electron_density_of_states_mass_mₑ": 5.8, "effective_density_of_conduction_states_at_300_K_per_cm3": 3.5e+20, "distance_to_the_next_conduction_band_of_its_spin_eV": 0.11, "hole_mass_mₑ": 1.4, "hole_masses_by_direction_mₑ": {"in the ab plane": 1.1, "along c": 2.3}, "hole_density_of_states_mass_mₑ": 1.3, "effective_density_of_valence_states_at_300_K_per_cm3": 3.8e+19, "distance_to_the_next_valence_band_of_its_spin_eV": 0.13}, "structure": {"cell": {"a": 7.294, "c": 6.29}, "sites": [["Rb", "2d", "1/3", "2/3", 0.2646], ["Li", "1a", 0, 0, 0], ["Cr", "1b", 0, 0, 0.5], ["Br", "6i", 0.1626, 0.8374, 0.733]], "relaxed_in": "r²SCAN+U+rVV10 (U = 1 eV on Cr)", "starting_structure": "a calculated one, made by putting other elements into a structure from the Materials Project or the Crystallography Open Database and relaxing it with the learned potential PET-OMat"}, "ground_state": {"method": "r²SCAN+U+rVV10", "program": "dft", "energy_above_hull_meV_per_atom": 0, "magnetic_order": "antiferromagnetic"}, "notes_on_the_results": {"notes": ["Electrons: 1.90 mₑ in the ab plane and 130 along c, with a harmonic mean of 2.82. Their density-of-states mass, with all bands and valleys, is 5.84 mₑ. At the edge's own wavevector, the next band of its spin lies 0.23 eV higher. Among the states within 0.1 eV of the edge, that vertical distance falls to about 0.11 eV.", "The magnetic cell is twice as large as the crystal's primitive cell. That folds the bands, so the next band can be the same one, brought from another wavevector."]}, "run_times": {"this_property": ["r²SCAN+U+rVV10 single point with band energies, 5 runs (20 atoms, 108 k-points, spin-polarised): from 20 s (bands at 32 k-points) to 99 s (bands at 320 k-points) on 16 vCPUs, summing to 5.3 min.", "BoltzTraP2, band interpolation and Boltzmann transport (20 atoms, 20 bands, 484 irreducible k-points): 5 s on 4 vCPUs (AMD EPYC).", "Together these used 85 vCPU-minutes."]}}